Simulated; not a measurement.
{"formula": "Zr2Co2Pt", "space_group": "P4/mbm", "property": "magnetic moments under pressure", "method": {"name": "r²SCAN, from cells of slightly less and more volume with the shape and atoms relaxed, at 0 K", "program": "dft", "known_error": "In our tests of r²SCAN on three strongly magnetic metals, the net moment's fall with pressure was within 12% of the measured one in two of them, but three times too small in YFe₂, and in 29 crystals whose d ln m/d ln V was 1 or more, another meta-GGA found no magnetic order in half, and typically differed by a factor of two in the rest."}, "notes": ["The values leave out spin–orbit coupling.", "The remaining notes are on the crystal's structure and ground state.", "r²SCAN puts the magnetic metals Cr, Fe and Co too low in energy beside many of their compounds, so one that has been made can seem unstable, most of all where that element is among its competing phases.", "r²SCAN can give a metal moments that are too large, or that the real one lacks, and can choose the wrong order."], "structure": {"cell": {"a": 6.87, "c": 3.357}, "sites": [["Zr", "4g", 0.1818, 0.6818, 0], ["Co", "4h", 0.3807, 0.8807, 0.5], ["Pt", "2b", 0, 0, 0.5]], "relaxed_in": "r²SCAN", "starting_structure": "a calculated one from the Open Quantum Materials Database"}, "values": {"log_moment_slope_with_log_volume": 2.71, "hydrostatic_bulk_modulus_GPa": 160}, "ground_state": {"method": "r²SCAN", "program": "dft", "energy_above_hull_meV_per_atom": 105, "magnetic_order": "ferromagnetic"}, "notes_on_the_results": {"notes": ["With 2% less and more volume (steps of 0.02 in ln V), and the shape and atoms relaxed, in the same magnetic order, the pressure changes by +3.34 and −3.06 GPa, which is a bulk modulus of 160 GPa. Each 1% of volume changes a by 0.30% and c by 0.40%.", "The integral of the spin density's size, which is 0.61 μB per atom, changes by −5.50% when squeezed and by +5.36% when stretched, so d ln m/d ln V is 2.71. The net moment changes by −0.030 and +0.030 μB per formula unit."]}, "run_times": {"this_property": ["r²SCAN relaxation in a fixed cell, 5 runs (10 atoms, 500 k-points, spin-polarised): from 20 s (2 steps) to 32 s (3 steps) on 16 vCPUs, summing to 2.1 min."]}}